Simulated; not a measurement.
{"formula": "NaLiPaCl6", "space_group": "P-31c", "property": "effective masses", "method": {"name": "r²SCAN+rVV10 without spin–orbit coupling or phonons, as the bare bands' conductivity masses, averaged over each edge's carriers at 300 K", "program": "The DFT code and BoltzTraP2 26.3.1", "known_error": "Our tests don't cover masses that fail their checks, or that are from a gap under 0.1 eV."}, "notes": ["Carrier masses, by BoltzTraP2 on the DFT code's bands in r²SCAN+rVV10 without spin–orbit coupling, whose gap is 1.33 eV. They are averaged over the carriers in all of a band edge's valleys at 300 K, with one relaxation time. The figures in these notes are only a guide, and aren't given as values.", "Values are capped at 50 mₑ. A heavier mass is only rough, and the interpolation's noise can make it far too light.", "In reality an actinide's 5f bands are much changed by spin–orbit coupling and by correlation, which are left out, so the figures for any edge that is made of them are only a rough guide.", "The remaining notes are on the crystal's structure and ground state.", "Few compounds of Pa have been made, so a missing competing phase is likelier than usual.", "A partly filled 5f shell has several states in r²SCAN, and a calculation can end in one that is up to 0.1 eV per atom above the lowest, with another gap and another ranking of the magnetic orders.", "r²SCAN puts the filled 5f levels of protactinium too high and the empty ones too low, so the real gap may be much wider than r²SCAN's, as it was by 1.5 to 2 eV in our tests of three dioxides.", "With spin–orbit coupling a gap in r²SCAN+rVV10 is usually too narrow, so it needn't be nearer the real one than the gap without.", "r²SCAN+rVV10 can choose the wrong magnetic order, or give one to a crystal that really has none."], "caution": "Some of these results are doubtful; see the notes after them.", "values": {"electron_mass_mₑ": null, "hole_mass_mₑ": null}, "structure": {"cell": {"a": 6.614, "c": 12.173}, "sites": [["Na", "2b", 0, 0, 0], ["Li", "2c", "1/3", "2/3", 0.25], ["Pa", "2d", "2/3", "1/3", 0.25], ["Cl", "12i", 0.0098, 0.3543, 0.1289]], "relaxed_in": "r²SCAN+rVV10", "starting_structure": "a calculated one from the Alexandria database"}, "ground_state": {"method": "r²SCAN+rVV10", "program": "dft", "energy_above_hull_meV_per_atom": 0, "magnetic_order": "ferromagnetic", "kind_of_order_is_decided_in_this_method": false}, "notes_on_the_results": {"notes": ["Electrons, whose edge lies at M: 39.2 mₑ in the ab plane and 55 along c, with a harmonic mean of 43.3. Their density-of-states mass, that of one band with both spins which would hold as many carriers as all their valleys do, is 16.9 mₑ. At the edge's own wavevector, the next band of its spin lies 0.04 eV higher. Among the states within 0.1 eV of the edge, that vertical distance falls to zero. The other spin's edge lies about 0.33 eV higher.", "Holes, whose edge lies at M: over 26000 mₑ in the ab plane and 7200 along c, with a harmonic mean of 14000. Their density-of-states mass, that of one band with both spins which would hold as many carriers as all their valleys do, is 29.7 mₑ. Two bands of one spin meet at the edge, to within 5 meV. The other spin's edge lies about 3.07 eV lower.", "The interpolation failed our checks on a uniform k-mesh of 150 points, so these masses are from one of 8,750, with any finer points near the band edges.", "These masses aren't settled, since they fail our usual checks: the holes' interpolated slopes are too far from the calculated ones.", "The remaining notes are on the crystal's structure and ground state.", "The ground state's moments on protactinium are the spins alone, without the orbital moments that spin–orbit coupling brings. The real moments on protactinium, and their order, may be quite different, or they may vanish.", "The magnetic order is undecided, since the lowest states are too close to rank with confidence."]}, "run_times": {"this_property": ["r²SCAN+rVV10 single point with band energies, 37 runs (18 atoms, 108 k-points, spin-polarised): from 12 s (bands at 1 k-point) to 2.0 min (bands at 471 k-points) on 16 vCPUs, summing to 32 min.", "BoltzTraP2, band interpolation and Boltzmann transport, 3 runs (18 atoms, 20 bands): from 6 s (32 irreducible k-points) to 21 s (579 irreducible k-points) on 4 vCPUs (AMD EPYC), summing to 33 s.", "BoltzTraP2, band interpolation and Boltzmann transport, 2 runs (18 atoms, 20 bands): 1.8 min (2,747 irreducible k-points) and 16 min (6,807 irreducible k-points) on 32 vCPUs.", "Together these used 18 vCPU-hours."]}}